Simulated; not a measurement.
{"formula": "NiFeGaO4", "space_group": "P4_122", "property": "band gap and magnetic moments under pressure", "method": {"name": "r²SCAN+U (U = 2.4 eV on Ni and 2.5 eV on Fe), from cells of slightly less and more volume with the shape and atoms relaxed, at 0 K", "program": "dft", "known_error": "In our tests of r²SCAN on nine mostly stiff crystals without moments, the gap's dE/d ln V was on average 1.0 eV from the measured one and its dE/dP 7 meV per GPa, though a soft crystal's error per GPa can be many times that, and those tests say nothing of a magnet's slopes."}, "notes": ["The remaining notes are on the crystal's structure and ground state.", "In our tests on oxides, the gap in r²SCAN with a U missed measured ones by 0.5 eV on average, and was about as often too wide as too narrow.", "r²SCAN+U can choose the wrong magnetic order, or give one to a crystal that really has none."], "caution": "Some of these results are doubtful; see the notes after them.", "structure": {"cell": {"a": 5.891, "c": 8.324}, "sites": [["Ni", "4a", 0, 0.2459, 0], ["Fe", "4b", 0.5, 0.2397, 0], ["Ga", "4c", 0.2518, 0.2518, 0.375], ["O", "8d", 0.0078, 0.2546, 0.7519], ["O", "8d", 0.2558, 0.4896, 0.993]], "relaxed_in": "r²SCAN+U (U = 2.4 eV on Ni and 2.5 eV on Fe)", "starting_structure": "a guess, made by putting other elements into another crystal's structure, and relaxing or resizing it with learned potentials"}, "values": {"gap_slope_with_pressure_meV_per_GPa": -2.8, "gap_slope_with_log_volume_eV": 0.57, "least_direct_gap_slope_with_log_volume_eV": 0.57, "log_moment_slope_with_log_volume": 0.04, "hydrostatic_bulk_modulus_GPa": 206}, "ground_state": {"method": "r²SCAN+U", "program": "dft", "energy_above_hull_meV_per_atom": 16, "band_gap_eV": 2.13, "magnetic_order": "antiferromagnetic"}, "notes_on_the_results": {"notes": ["With 2% less and more volume (steps of 0.02 in ln V), and the shape and atoms relaxed, in the same magnetic order, the pressure changes by +4.29 and −3.94 GPa, which is a bulk modulus of 206 GPa. Each 1% of volume changes a by 0.33% and c by 0.33%.", "The r²SCAN+U gap changes by −13 meV when squeezed and by +9 meV when stretched, so dE/d ln V is 0.57 eV and dE/dP is −2.8 meV per GPa.", "The gap stays direct, so the least direct gap has nearly the same slope.", "The integral of the spin density's size, which is 0.97 μB per atom, changes by −0.09% when squeezed and by +0.09% when stretched, so d ln m/d ln V is 0.04.", "A slope of under 1 eV in the volume is within the method's error, so even its sign is unsure."]}, "run_times": {"this_property": ["r²SCAN+U relaxation in a fixed cell, 6 runs (56 atoms, 96 k-points, spin-polarised): from 72 s (2 steps) to 3.3 min (4 steps) on 16 vCPUs, summing to 14 min.", "r²SCAN+U single point with band energies, 3 runs (56 atoms, 96 k-points, bands at 39 k-points, spin-polarised): 2.3 to 3.4 min each on 16 vCPUs (Intel Xeon), summing to 8.0 min.", "Together these used 5.9 vCPU-hours."]}}